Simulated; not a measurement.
{"formula": "Mg2Rh5GeB2", "space_group": "P4/mbm", "property": "Seebeck coefficient against doping and temperature", "of": {"carriers": "holes"}, "method": {"name": "Boltzmann equation at a constant relaxation time, on r²SCAN's bands with spin–orbit coupling", "program": "The DFT code and BoltzTraP2 26.3.1", "known_error": "In our tests on six undoped semimetals at 300 K, it had the wrong sign in four, and missed the measured coefficients by 9 to 177 μV/K. In later tests with the DFT code on ScAs and WSi₂, whose bands overlap by over 1 eV, it had the right signs, and missed their small coefficients by up to 7 μV/K. Our only test on a doped crystal whose bands overlap by over 0.1 eV in r²SCAN was Cu₃SbSe₄, which is really a semiconductor, and there it missed measured coefficients by up to 340 μV/K. Our checks add no k-points between the lines that a note describes, so a value can occasionally be off by several times what they show, above all where many bands cross near an edge, as in a supercell."}, "notes": ["Each mass is that of one parabolic band with as many holes and the same conductivity or Seebeck coefficient. Those are of the holes alone, and count the undoped crystal's own among them.", "The values without an axis are for grains of all orientations side by side.", "While one sign of carrier conducts, the coefficient depends on how the relaxation time changes with energy, and not on its length. The second set of values has scattering in proportion to the density of states, which in doped crystals missed measurements by more, nearly always falling short, and sometimes had the wrong sign. Among undoped semimetals it had the measured sign in CoSi, NbP, NbAs, TaAs and ScAs, but on r²SCAN's bands not in Fe₂VAl.", "Doping only moves the Fermi level in the static crystal's bands, which is crude at 10²¹ per cm³. Phonon drag and polarons are left out, and whether the crystal can be so doped or so heated isn't calculated."], "caution": "Some of these results are doubtful; see the notes after them.", "values": {"net_doping_per_cm3": [1e+18, 1e+19, 1e+20, 1e+21], "seebeck_coefficient_microvolt_per_K": {"300 K": [22, 22, 22, 15], "600 K": [26, 26, 26, 26], "900 K": [28, 28, 28, 32]}, "seebeck_coefficient_with_scattering_by_density_of_states_microvolt_per_K": {"300 K": [13, 13, 14, 17], "600 K": [26, 26, 26, 29], "900 K": [33, 33, 33, 33]}, "seebeck_coefficient_by_axis_microvolt_per_K": {"a": {"300 K": [18, 18, 17, 7], "600 K": [13, 13, 14, 16], "900 K": [10, 10, 11, 18]}, "c": {"300 K": [27, 27, 27, 22], "600 K": [38, 38, 38, 35], "900 K": [47, 47, 47, 45]}}, "conductivity_over_relaxation_time_1e18_per_ohm_m_s": {"300 K": [150, 150, 160, 180], "600 K": [160, 160, 160, 180], "900 K": [160, 160, 170, 180]}, "conductivity_over_relaxation_time_by_axis_1e18_per_ohm_m_s": {"a": {"300 K": [120, 120, 120, 130], "600 K": [120, 120, 120, 130], "900 K": [130, 130, 130, 130]}, "c": {"300 K": [220, 220, 230, 280], "600 K": [230, 230, 240, 280], "900 K": [240, 240, 240, 280]}}, "undoped_seebeck_coefficient_microvolt_per_K": {"300 K": 22, "600 K": 26, "900 K": 28}, "undoped_seebeck_coefficient_with_scattering_by_density_of_states_microvolt_per_K": {"300 K": 13, "600 K": 26, "900 K": 33}, "undoped_seebeck_coefficient_by_axis_microvolt_per_K": {"a": {"300 K": 18, "600 K": 13, "900 K": 10}, "c": {"300 K": 27, "600 K": 38, "900 K": 47}}, "undoped_conductivity_over_relaxation_time_1e18_per_ohm_m_s": {"300 K": 150, "600 K": 160, "900 K": 160}, "undoped_conductivity_over_relaxation_time_by_axis_1e18_per_ohm_m_s": {"a": {"300 K": 120, "600 K": 120, "900 K": 130}, "c": {"300 K": 220, "600 K": 230, "900 K": 240}}, "undoped_carriers_of_each_sign_per_cm3": {"300 K": 3.9e+21, "600 K": 3.9e+21, "900 K": 4e+21}, "fermi_level_below_the_valence_band_top_eV": {"300 K": [0.52, 0.52, 0.53, 0.58], "600 K": [0.52, 0.52, 0.53, 0.59], "900 K": [0.52, 0.52, 0.53, 0.59]}, "conductivity_mass_in_electron_masses": {"300 K": [1.1, 1.1, 1.1, 1.1], "600 K": [1.1, 1.1, 1.1, 1.1], "900 K": [1.1, 1.1, 1.1, 1.1]}, "seebeck_mass_in_electron_masses": {"300 K": [3.0, 3.0, 3.0, 2.0], "600 K": [1.9, 1.9, 1.9, 1.9], "900 K": [1.6, 1.6, 1.6, 1.7]}, "highest_power_factor_over_relaxation_time_1e10_W_per_m_K2_s": {"300 K": null, "600 K": 12, "900 K": 18}, "doping_at_that_power_factor_per_cm3": {"300 K": null, "600 K": 7e+20, "900 K": 1e+21}, "seebeck_coefficient_at_that_power_factor_microvolt_per_K": {"300 K": null, "600 K": 27, "900 K": 32}, "overlap_of_these_bands_eV": 1.75}, "structure": {"cell": {"a": 9.331, "c": 2.909}, "sites": [["Mg", "4g", 0.1746, 0.6746, 0], ["Rh", "2c", 0, 0.5, 0.5], ["Rh", "8j", 0.0726, 0.2131, 0.5], ["Ge", "2a", 0, 0, 0], ["B", "4g", 0.375, 0.875, 0]], "relaxed_in": "r²SCAN", "starting_structure": "a measured one from the Crystallography Open Database"}, "ground_state": {"method": "r²SCAN", "program": "dft", "energy_above_hull_meV_per_atom": 0, "magnetic_order": "none"}, "notes_on_the_results": {"notes": ["The undoped crystal's own electrons and holes change the coefficient by 10 μV/K or more up to 10²⁰ per cm³ at 300 K, up to 10²¹ at 600 K and up to 10²¹ at 900 K, and the second set's often at heavier doping and lower temperature too. Those values hang on the overlap, and on giving electrons and holes the same relaxation time. r²SCAN can close a real gap.", "The bands have an overlap of 1.75 eV, against an overlap of 1.66 eV without spin–orbit coupling. A narrow gap or an overlap can change much with the method, and these results with it.", "Within 0.3 eV of their top, the valence bands have maxima at a point near k = (0.19, 0.17, 0.42) (8 valleys), at a point near k = (0.5, 0.5, 0.39) (2 valleys, 0.05 eV lower), at a point near k = (0.5, 0, 0.39) (4 valleys, 0.20 eV lower) and at a point near k = (0.5, 0.27, 0.5) (4 valleys, 0.26 eV lower). Here k is in the reciprocal axes of the conventional cell. Valleys with a barrier of under 15 meV between them count as one. Where two bands cross, the interpolation can make the crossing look like a valley.", "The sums count the calculated bands' states within 1.2 eV of the band edges, with BoltzTraP2's limit on the Fermi function's argument (fd._FD_XMAX) set to 60. For the second set, our script finds the mean squared velocity at each energy in bins of 0.005 meV, on up to eight randomly shifted k-meshes.", "BoltzTraP2 interpolated the bands from 1,791 k-points that symmetry leaves distinct, and misses further points in and around the overlap by about 4 meV. The crystal's lattice planes lie up to 9.3 Å apart, so each k-point near a band edge was put on a line of 12 across the zone, at right angles to those planes. As a check, the sums were repeated with lines of half as many, and on a coarser mesh of the interpolated bands, each time with other random shifts. That changes the given tables of Seebeck coefficients and conductivities by 2% or less, with a coefficient's size taken as at least 86 μV/K and at most 500. Any that it changes by over 5%, or doesn't give, is null, as is an axis's coefficient wherever its conductivity is. So is any mass or power factor that rests on one, or itself changes by over 10%, or whose best doping isn't settled.", "If the real crystal has a gap, even HSE06 may leave it too narrow or closed, since the structure was relaxed without one, which can move the bonds that set it.", "The undoped values hang on the overlap, and the coefficient above all on the assumption that electrons and holes have the same relaxation time.", "The highest power factor is sought among the dopings of 10¹⁷ to 10²¹ per cm³ that give the coefficient the carriers' own sign, and leave the Fermi level within 0.5 eV of the overlap. At 900 K it is still rising at one of those limits. At 600 and 900 K its coefficient is under 100 μV/K in size, so the carriers' own conduction of heat would leave a poor thermoelectric."]}, "run_times": {"this_property": ["r²SCAN+SOC single point with band energies, 6 runs (20 atoms, 224 k-points): from 47 s (bands at 27 k-points) to 90 s (bands at 131 k-points) on 16 vCPUs (AMD EPYC), summing to 7.7 min.", "r²SCAN+SOC single point with band energies, 8 runs (20 atoms, 224 k-points): from 1.8 min (bands at 143 k-points) to 7.3 min (bands at 144 k-points) on 16 vCPUs (Intel Xeon), summing to 26 min.", "BoltzTraP2, band interpolation and Boltzmann transport, 3 runs (20 atoms, 31 bands): from 80 s to 1.8 min (both of those: 1,791 irreducible k-points) on 4 vCPUs, summing to 4.6 min.", "BoltzTraP2, band interpolation and search for valleys (20 atoms, 31 bands, 650 irreducible k-points): 14 s on 4 vCPUs (AMD EPYC).", "Together these used 9.2 vCPU-hours."]}}